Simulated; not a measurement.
{"film": "amorphous In–Y oxide (In:Y = 5:1)", "atoms_in_a_cell": {"In": 50, "Y": 10, "O": 90}, "method": "Plane-wave PAW calculations in our DFT code, on periodic amorphous cells of 52 to 72 metal atoms, which a learned potential quenched and r²SCAN relaxed. The other methods are single points there, and the nuclei are at rest. DD-PBE0 has 1/ε∞ of exact exchange, and HISS is a double range-separated hybrid. DD-RSH-CAM has Thomas and Fermi's range here, counting any filled outer d shells, which isn't fitted to ε(q) as the published method's is. In the gaps that share is 0.248 and that range 1.25 Å⁻¹, while for ε∞ DD-PBE0's share is 1.11 over r²SCAN's ε∞ of the cell. The structures are from the one k-point (¼, ¼, ¼), and the levels and masses from a 2×2×2 mesh that includes Γ. Permittivities are by perturbation theory, with the field on a shifted 2×2×2 mesh in r²SCAN, and at that one k-point in DD-PBE0, which lowered a hybrid's ε∞ by 1% in a cell of InGaZnO₄. The middle of the smooth cutoff is at 540 eV, or 510 in the hybrids and 570 in TASK, and the ageing's trials were at 330.", "film's_making": "The film is modelled by 6 cubic and periodic cells of 150 atoms, with no surface and no hydrogen of their own. They're fully oxidised (In at +3, Y at +3), so no cation dopes them, and they have no carriers. A learned potential cooled each from a melt, at 30 K/ps from 1,900 to 700 K, at no pressure. Its cations began mixed at random, and cells so small can't show whether they would separate. 2 more of this film's cells were dropped for beginning to crystallise. r²SCAN relaxed the cells to zero pressure, though a cube keeps a shear stress, mostly of 1 to 2 GPa, and aged them: it put a vacancy (neutral, and +2) or a proton at each O, or a hydride beside each metal atom, relaxed, undid that and relaxed again, and kept forms that were over 0.04 eV lower with no O–O or metal–metal bond. A wider search can still find lower ones. A sputtered or ALD film isn't made so, and its structure may differ.", "definitions": "The gap is from the highest filled level to the lowest empty one. The former is a localised tail state, so it isn't a Tauc gap. An edge's zero is the electrostatic potential within 0.5 Å of the O nuclei, less the free atom's, as a mean. It depends on the PAW datasets, so only changes between films in one method mean anything. Those aren't band offsets, since the zero moves with O's neighbours, as a core level does. The mass is the mean of three at the conduction band's minimum, with no carriers. The ions' part is harmonic and at fixed strain, and one soft mode can raise it greatly, so a film's is its cells' median. A metal atom is bonded to each O within 2.65 Å for In and 2.95 Å for Y. The number of atoms that a state is spread over is the inverse of the sum of their shares' squares. Bragg strength is the mean of the three largest |⟨exp(ik·r)⟩|², and crystal-like atoms are counted by Steinhardt's q₆, each for the more ordered of the cations and the anions. A cell that passed 0.35 or 25% was dropped.", "known_errors": "The following tests are of the same methods in amorphous In–Ga–Zn oxides, and not in this film. In one cell of InGaZnO₄, Γ alone gave gaps within 0.05 eV (1.1%) of this mesh's in r²SCAN, TASK, HSE06, PBE0, DD-RSH-CAM and G₀W₀, and finer meshes raised r²SCAN's ε∞ by 0.4%. G₀W₀'s gap there, at Γ, was 21% wider from HSE06 than from r²SCAN. Before any ageing, eight cells of InGaZnO₄ that were three times as large had mean gaps at Γ 11 ± 4% narrower in r²SCAN and 7 ± 2% in HSE06 than eight of 168 atoms (with standard errors). So the gap isn't converged in size, probably since a larger cell holds a deeper tail state. In r²SCAN those cells were 1.3 ± 0.8% denser, and their mean bonds 0.1 to 0.2% longer. For ten cells drawn at random across the films, r²SCAN in VASP (at 600 eV, with its own PAW datasets) gave gaps at Γ 1.2 to 2.7% narrower than our DFT code's, and pressures of 0.8 to 1.1 GPa, which our DFT code's stiffnesses turn into 0.8 to 1.2% more volume. With harder datasets, at 750 eV and Γ alone, one of them had −0.6 GPa.", "lab_check": "Measured amorphous oxides with Sn, Si or Mg were compared with the nearest of our films, or with a mean of two. Films with W, Al, Hf or any other added cation weren't checked, nor were any masses, edges or permittivities. Four densities, of In–Si and In–Sn oxides, were 7.2% off in r²SCAN (root mean square), and their changes by 60% of the measured ones, which misses our bars of 5 and 50%. In–Si's three were 5 to 9% too high and In–Sn's 4% too low, but they were measured in different ways. With no bar set, ours were 16 and 21% denser than an ALD Sn–Zn oxide and SnO₂ from solution. The peaks of nine In–O, Sn–O and Zn–O bond lengths were 0.8% off (root mean square), within our bar of 2%. Against six measured gaps of oxides with Sn or Mg, HSE06's were 17 to 45% too narrow (31% on average), which misses our bar of 15%, r²SCAN's 63% and TASK's 36%, while DD-RSH-CAM's were on average 18% too wide. HISS's and DD-PBE0's were 12 and 15% off, either way (root mean squares). No method gave the changes from film to film better than guessing none, though the papers' ways of reading a gap differ by about as much as their films do. A measured gap is an extrapolated onset, which leaves out the tail states that set these.", "cell": 4, "structure_in_r²SCAN": {"cube's_side_Å": 12.6513, "positions_Å": ["In 10.094 0.686 6.517", "In 2.177 3.876 3.831", "In 12.308 10.447 10.617", "In 8.317 7.243 1.185", "In 3.395 1.665 6.338", "In 2.103 5.880 0.962", "In 6.432 0.663 7.528", "In 3.732 11.613 8.579", "In 9.994 2.552 11.093", "In 1.050 0.396 2.004", "In 10.016 5.859 9.670", "In 0.329 12.101 7.847", "In 9.736 12.343 9.409", "In 3.269 1.975 9.441", "In 10.469 9.359 1.716", "In 7.220 10.271 0.015", "In 6.368 7.524 10.703", "In 12.022 3.134 1.436", "In 10.272 12.083 0.271", "In 3.970 5.355 11.101", "In 0.688 4.137 10.834", "In 9.413 8.596 10.902", "In 4.921 10.242 5.878", "In 2.446 4.617 7.549", "In 8.687 3.898 2.449", "In 7.065 1.135 0.964", "In 4.566 8.376 0.967", "In 6.531 1.127 10.491", "In 2.967 8.953 10.758", "In 4.192 7.334 7.683", "In 10.376 0.592 3.091", "In 12.521 6.920 2.836", "In 1.503 9.150 6.952", "In 11.632 10.679 4.433", "In 5.683 10.928 2.953", "In 8.554 10.690 5.702", "In 4.080 2.374 12.634", "In 6.487 8.008 4.138", "In 7.802 7.352 7.628", "In 2.163 11.053 4.556", "In 12.125 3.107 8.134", "In 7.116 5.015 5.281", "In 8.632 3.457 8.040", "In 10.293 3.861 4.964", "In 6.934 10.261 8.860", "In 10.981 5.772 0.130", "In 5.609 4.182 8.797", "In 4.075 1.011 3.391", "In 9.609 7.379 4.738", "In 0.621 1.001 11.426", "Y 3.420 7.218 4.264", "Y 0.287 1.755 5.035", "Y 7.584 4.330 12.005", "Y 7.255 1.613 4.504", "Y 5.303 4.654 2.268", "Y 1.001 9.807 1.010", "Y 0.521 7.215 9.635", "Y 3.583 11.876 12.490", "Y 10.789 9.214 7.787", "Y 11.814 6.010 6.691", "O 12.610 7.866 7.387", "O 12.094 3.831 5.976", "O 3.601 4.393 0.426", "O 11.533 1.007 1.272", "O 10.456 0.509 11.191", "O 8.379 8.174 3.071", "O 5.931 8.189 8.636", "O 10.243 9.338 5.420", "O 0.839 2.498 2.927", "O 2.018 3.213 5.821", "O 0.572 5.350 8.316", "O 4.244 11.501 4.329", "O 10.226 10.340 10.014", "O 1.594 3.182 9.122", "O 4.935 8.882 3.038", "O 0.240 10.108 8.542", "O 10.003 11.329 2.207", "O 6.796 10.211 4.663", "O 11.581 10.357 0.024", "O 0.035 5.189 1.250", "O 10.035 3.805 0.217", "O 2.429 0.507 7.915", "O 8.119 12.116 0.173", "O 1.199 7.692 1.444", "O 8.310 7.199 9.632", "O 8.972 5.319 4.242", "O 6.870 3.588 3.659", "O 2.385 0.700 4.712", "O 5.425 0.635 12.210", "O 5.372 1.305 5.721", "O 12.412 12.610 3.707", "O 7.311 9.517 10.726", "O 9.157 6.498 11.959", "O 9.959 11.939 4.813", "O 7.964 0.153 6.209", "O 3.229 0.926 1.470", "O 0.712 2.790 12.470", "O 1.905 11.167 2.518", "O 8.554 1.667 2.520", "O 6.147 5.424 10.776", "O 5.669 11.237 7.543", "O 9.010 9.173 0.248", "O 4.930 8.203 5.851", "O 6.871 2.450 8.712", "O 6.057 3.063 0.801", "O 1.792 5.806 3.400", "O 0.911 8.877 11.185", "O 4.945 0.646 9.111", "O 7.932 2.116 11.705", "O 11.001 7.827 9.683", "O 3.076 9.644 0.184", "O 2.792 1.133 11.291", "O 11.863 2.721 10.185", "O 0.173 12.354 9.942", "O 3.096 10.546 6.923", "O 6.556 8.068 0.265", "O 7.599 12.285 9.333", "O 7.039 5.152 7.495", "O 2.559 8.196 8.758", "O 5.424 10.698 0.922", "O 10.626 7.200 1.651", "O 10.484 4.573 8.004", "O 3.815 10.819 10.437", "O 3.957 6.583 1.867", "O 4.572 3.260 10.602", "O 10.682 3.710 2.901", "O 10.637 11.615 7.625", "O 11.814 5.622 10.866", "O 4.006 5.585 8.905", "O 4.026 3.144 3.345", "O 9.755 1.652 8.388", "O 1.214 12.053 0.079", "O 2.178 8.916 4.914", "O 10.626 1.795 4.831", "O 7.646 7.180 5.608", "O 6.074 0.419 2.852", "O 4.047 3.124 7.718", "O 7.514 5.297 1.400", "O 11.537 6.550 4.574", "O 12.155 9.298 2.927", "O 5.579 6.029 4.094", "O 12.296 1.252 7.091", "O 4.330 7.506 11.422", "O 3.038 6.197 6.283", "O 0.490 10.963 5.918", "O 8.872 4.130 10.130", "O 1.901 5.819 11.293", "O 8.362 9.579 7.526", "O 8.394 3.155 5.939", "O 9.916 7.126 7.082"], "greatest_shear_stress_from_being_held_cubic_GPa": 0.7}, "network_in_r²SCAN": {"percent_of_atoms_by_their_number_of_bonds": {"In": {"4": 2, "5": 42, "6": 56}, "Y": {"6": 20, "7": 70, "8": 10}, "O": {"3": 18, "4": 80, "5": 2}}, "bonds'_quartiles_Å": {"In–O": [2.113, 2.166, 2.228], "Y–O": [2.285, 2.357, 2.429]}, "percent_of_linked_polyhedra_that_share": {"a corner": 65, "an edge": 32, "a face": 2}, "radius_of_a_cell's_widest_void_to_the_nuclei_Å": 2.5, "Bragg_strength": 0.23, "percent_of_crystal-like_atoms": 0, "mean_Bader_charges_e": {"In": 1.92, "Y": 2.25, "O": -1.31}}, "edge_states_in_HSE06": {"highest_filled": {"atoms_that_it_is_spread_over": 13, "percent_on": {"In": 6, "Y": 2, "O": 93}}, "lowest_empty": {"atoms_that_it_is_spread_over": 138, "percent_on": {"In": 41, "Y": 3, "O": 56}}}, "warnings_on_these_values": ["permittivities: soft_polar_mode", "DD-PBE0's ε∞: coarse_field_mesh"], "values": {"gap, in eV": {"r²SCAN": 1.55, "TASK": 2.42, "HSE06": 2.44, "HISS": 3.29, "DD-PBE0": 3.12, "DD-RSH-CAM": 3.79}, "valence edge against a reference at the O atoms, in eV": {"r²SCAN": -10.62, "TASK": -11.15, "HSE06": -11.28, "HISS": -12.3, "DD-PBE0": -11.68, "DD-RSH-CAM": -12.39}, "conduction edge against a reference at the O atoms, in eV": {"r²SCAN": -9.07, "TASK": -8.73, "HSE06": -8.84, "HISS": -9.0, "DD-PBE0": -8.56, "DD-RSH-CAM": -8.6}, "electron's effective mass, in m₀": {"r²SCAN": 0.251, "TASK": 0.298, "HSE06": 0.264}, "optical permittivity ε∞": {"r²SCAN": 4.41, "DD-PBE0": 4.02}, "ions' part of the static permittivity": {"r²SCAN": 12.0}, "density, in g/cm³": {"r²SCAN": 6.62}, "mean In–O bond, in Å": {"r²SCAN": 2.184}, "mean Y–O bond, in Å": {"r²SCAN": 2.362}, "mean number of bonds of In": {"r²SCAN": 5.54}, "mean number of bonds of Y": {"r²SCAN": 6.9}, "mean number of bonds of O": {"r²SCAN": 3.84}}, "ageing_in_r²SCAN": {"trials": 533, "distinct_lower_forms_found,_summed_over_their_rounds": 4, "lower_forms_taken": 1, "each_cell's_fall_in_energy_eV": [0.2], "like_trials_afterwards_at_random_sites": 24, "falls_of_over_0.04_eV_in_those": []}, "note_on_the_runs": "A run of the ageing, or of its test, holds up to about 50 relaxations, of which only the longest gives the steps and atoms below. A figure in a warning there is one run's.", "run_times": ["anneals by molecular dynamics, and relaxations with a learned potential, and not DFT, 3 runs (150 atoms): 84 to 1,013 s each on one shared H100.", "r²SCAN relaxation of the atoms and the volume, in our DFT code, 2 runs (150 atoms): 68 to 103 s each on 16 vCPUs (Intel Xeon).", "rough r²SCAN relaxations that age the cell, in our DFT code, 178 runs (149 to 151 atoms): 193 to 1,382 s each on 8 vCPUs (AMD EPYC, Intel Xeon).", "r²SCAN relaxations of the ageing's lower forms, in our DFT code (150 atoms): 165 s on 16 vCPUs (Intel Xeon).", "permittivities by perturbation theory, in r²SCAN and then DD-PBE0, in our DFT code (150 atoms): 65 s on one H100.", "single points in r²SCAN, TASK, HSE06, HISS, DD-PBE0, DD-RSH-CAM, with the search for lower states, in our DFT code (150 atoms): 4,269 s on 32 vCPUs (AMD EPYC).", "effective masses by perturbation theory, in r²SCAN, TASK and HSE06, in our DFT code (150 atoms): 309 s on 32 vCPUs (AMD EPYC).", "r²SCAN relaxations that test the cell's ageing, in our DFT code (151 atoms): 2,556 s on 16 vCPUs (AMD EPYC)."]}